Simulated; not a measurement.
{"property": "formation energy and charge levels of a defect in a 2D semiconductor or insulator", "host": "monolayer GeS (puckered)", "formula": "GeS", "defect": "C on a site of S", "symbol": "C_S", "series": ["Atoms on a site of S, in monolayer GeS, with what is put in changing", "Monolayers with C on the site of an anion, with the host changing"], "method": "Plane-wave PAW DFT in our DFT code, on a free-standing monolayer that repeats only in its plane, with no symmetry and no vibrations. r²SCAN+rVV10 made 91 rough relaxations in a cell of 48 sites at one k-point, from different sites, remade bonds, random moves and net spins, and from the lowest neutral shapes among 120 relaxations in the learned potential PET-MAD and in another. r²SCAN+rVV10 relaxed the lowest few at each charge in the main cell of 100 sites at Γ, and HSE06, which has no dispersion here, relaxed the lowest few of those, and each charge's shape at the next. r²SCAN+rVV10 also tried HSE06's lowest. rev-vdW-DF2 relaxed only r²SCAN+rVV10's lowest, or failing that HSE06's. Each of these three functionals has its own lattice, which is held. Forces were brought under 0.025 eV/Å. The charges from −2 to +2 were tried. The screened hybrid is a single point on HSE06's structure. It is r²SCAN with a share of exact exchange that follows the sheet's calculated screening, from 12% at short range to 100% at long range. Spin–orbit coupling is only in the values that name it, which are single points with any moment along the normal. Each listed charge's lowest state in the main cell was tested by our DFT code's search for lower electronic states. A charged cell is corrected to a lone defect by our own form of the dielectric-slab correction (after Komsa and others, Phys. Rev. X 4, 031044), with r²SCAN+rVV10's static polarisabilities and the far atoms' potentials.", "lab_check_and_known_error": "This kind missed its lab check for levels, sites and ionisation energies, and passed it for the type of doping. The levels were measured by tunnelling in Mo and W dichalcogenides on substrates, while these sheets are free, and are themselves uncertain by 0.1 to 0.35 eV. With spin–orbit shifts added, HSE06's one-electron levels missed 21 measured depths by 0.30 eV on average (14% of the gap, against a mark of 10%), mostly by being shallower, and ordered 87% of clearly different pairs rightly. Its charge transition levels missed 12 by 0.29 eV (15%), the screened hybrid's by 0.27 (14%), and both ordered only 55% rightly. HSE06 had the measured type of doping in 24 of 26 cases, and the site, shape or spin in 10 of 14, some of them measured on thicker crystals, and two hosts' ionisation energies missed by 3% on average. Before doubtful measurements were set aside those were 25 of 29, 10 of 15 and, for three hosts, 6%. No formation energy was checked against a measurement. In r²SCAN+rVV10, and mostly in Mo and W dichalcogenides, a cell about twice as large moved formation energies and levels by 0.02 eV on average (under 1% of the mean energy or gap), though a shallow carrier's can move by 0.2. In that functional VASP repeated 49 formation energies to 0.02 eV on average (0.7% of their mean size), and 99 levels to under 0.01 eV (0.3% of the gap). In 59 cases from across this kind, a search with three times the starts found an HSE06 state that was over 0.1 eV lower (4% of a typical gap) at 10 of 195 charges, by up to 0.85 eV, though at none in a Mo or W dichalcogenide.", "definitions": "A defect counts as named while its guests stay near their sites and no other atom leaves its own by most of a bond. Other defects of the same atoms, such as swaps, weren't searched in full. Charge transition levels are thermodynamic, between the lowest shapes and spins found at each charge, and include the weakly screened energy of charging a sheet in vacuum. Of the band gaps, only the screened hybrid's and G₀W₀'s have that energy too, so a level just beyond another method's edge (a negative depth) can be inside a free sheet's gap. The screened hybrid's depths can be a few tenths of an eV too large, as its gap is mostly wider than G₀W₀'s and lacks spin–orbit coupling. A substrate or a dielectric would narrow the gap, and make donors and acceptors shallower. A carrier spreads over the cell if its mean weight on the outer half of the atoms is over 60% of that on all. A charge that is only such a carrier isn't counted, and a method that doesn't hold a charge has no value for its levels. A defect that is positive at mid-gap acts as a donor, and one that is negative as an acceptor, while a neutral one may still be a deep trap. There two charges are given where a level lies within 0.1 eV, and a neutral defect's spread carrier counts as given up. The screening length is 2π times the in-plane polarisability. One-electron levels are Kohn–Sham eigenvalues above that method's valence band, aligned by the far atoms with no charge correction. They're among the ten bands on either side of the last filled one, less those that spread over the cell. Without spin or spin–orbit coupling each holds two electrons. HSE06's solid reservoirs have r²SCAN+rVV10's cells, which are scaled to its own minimum unless they hold layers, chains or molecules. In a limit that is rich in one of the host's elements, the monolayer sets the other's, and no further compound is considered. A method in which the monolayer is unstable against its elements has no such limits. Heights count from the bent sheet, and nearest atoms are in Å from the defect's middle, with z along the normal. Moments are Hirshfeld's. A small v is a vacancy.", "notes": ["C_S(+2) fits the model of its charge poorly, so its correction is less sure.", "In HSE06 the charge +1 is stable over less than 0.15 eV, which is within the method's error.", "In the screened hybrid the charge -2 is stable over less than 0.15 eV, which is within the method's error."], "host_values": {"lattice_constants_Å": {"HSE06": [3.543, 4.653], "r²SCAN+rVV10": [3.533, 4.606], "rev-vdW-DF2": [3.67, 4.376]}, "bonds_in_HSE06_Å": {"Ge–S": [2.4, 2.41]}, "band_gap_eV": {"HSE06": 2.46, "screened hybrid": 3.46, "r²SCAN+rVV10": 1.98, "rev-vdW-DF2": 1.65, "r²SCAN+rVV10 with spin–orbit coupling": 1.96, "G₀W₀ from r²SCAN, on HSE06's structure": 3.44}, "valence_band_from_the_vacuum_eV": {"HSE06": -5.59, "screened hybrid": -6.14, "r²SCAN+rVV10": -5.34, "rev-vdW-DF2": -5.16, "r²SCAN+rVV10 with spin–orbit coupling": -5.34}, "static_screening_length_in_r²SCAN+rVV10_Å": 34.8, "carriers_trapped_by_the_perfect_sheet": {"about": "In the same cells and methods, the sheet with no defect was searched for a pair of holes or of electrons that traps itself, from joined atoms and broken bonds, and in HSE06 for a single carrier, from a few distortions. A positive depth means that they are lower trapped than in the band, and a negative one that the state is metastable. No barrier to trapping was calculated, and none of this was checked against a measurement.", "states": [{"carriers": "an electron", "structure_in_HSE06": "No bond is made or broken. The sheet bends by 0.1 Å across the cell. The largest moment is 0.28 μB, on Ge.", "transition": "(0/-1)", "below_the_conduction_band_eV": {"HSE06": -0.33, "screened hybrid": 0.19}}, {"carriers": "two electrons", "structure_in_HSE06": "One S lies 0.87 Å outwards and 0.64 Å sideways from a site of S, with 2 Ge at 2.31 Å. From it, that site's other neighbours are 1 Ge at 3.06 Å. Of the host's atoms, these have drawn apart: Ge–S from 2.41 to 3.12 Å and Ge–S from 2.41 to 3.13 Å. The sheet bends by 0.4 Å across the cell.", "transition": "(0/-2)", "below_the_conduction_band_eV": {"HSE06": -0.29, "screened hybrid": 0.2, "r²SCAN+rVV10": -0.5}}, {"carriers": "a hole", "structure_in_HSE06": "No bond is made or broken. The sheet bends by 0.2 Å across the cell. The largest moment is 0.40 μB, on Ge.", "transition": "(+1/0)", "above_the_valence_band_eV": {"HSE06": -0.45, "screened hybrid": 0.01}}, {"carriers": "two holes", "structure_in_HSE06": "One S lies 0.40 Å outwards and 1.13 Å sideways from a site of S, with 3 Ge at 2.27, 2.50 and 2.58 Å. From it, that site's other neighbours are 1 Ge at 4.03 Å. The sheet bends by 0.5 Å across the cell.", "transition": "(+2/0)", "above_the_valence_band_eV": {"HSE06": -0.61, "screened hybrid": -0.24, "r²SCAN+rVV10": -0.97}}]}, "formation_energy_eV_per_formula_unit": {"HSE06": -0.44, "r²SCAN+rVV10": -0.32, "rev-vdW-DF2": -0.46}}, "formation_energy_when_neutral_eV": {"from graphite and α-S": {"HSE06": 4.09, "r²SCAN+rVV10": 3.99, "rev-vdW-DF2": 4.09}, "on the two limits": "They are lower bounds, since a guest's own compounds with the host's elements may form first, which can raise them by several eV.", "Ge-rich, with C from graphite": {"HSE06": 3.65, "r²SCAN+rVV10": 3.66, "rev-vdW-DF2": 3.63}, "S-rich, with C from graphite": {"HSE06": 4.09, "r²SCAN+rVV10": 3.99, "rev-vdW-DF2": 4.09}}, "charge_with_the_Fermi_level_at_mid_gap": {"HSE06": "0", "screened hybrid": "0", "r²SCAN+rVV10": "0", "rev-vdW-DF2": "0"}, "charges_stable_within_the_gap": {"HSE06": [1, 0, -1], "screened hybrid": [1, 0, -1, -2]}, "charge_transition_levels": [{"transition": "(+2/+1)", "from_the_vacuum_eV": {"HSE06": -6.12, "screened hybrid": -6.42, "r²SCAN+rVV10": -6.3, "r²SCAN+rVV10 with spin–orbit coupling": -6.3}, "above_the_valence_band_eV": {"HSE06": -0.53, "screened hybrid": -0.28, "r²SCAN+rVV10": -0.96, "r²SCAN+rVV10 with spin–orbit coupling": -0.96}, "below_the_conduction_band_eV": {"HSE06": 2.99, "screened hybrid": 3.74, "r²SCAN+rVV10": 2.94, "r²SCAN+rVV10 with spin–orbit coupling": 2.92}, "notes_on_the_results": {"caution": ["In HSE06 and the screened hybrid the perfect sheet's own level for trapped holes is deeper than this one or within 0.2 eV of it, so in this step the defect holds them little better, if at all."]}}, {"transition": "(+1/0)", "from_the_vacuum_eV": {"HSE06": -5.58, "screened hybrid": -5.67, "r²SCAN+rVV10": -5.65, "r²SCAN+rVV10 with spin–orbit coupling": -5.65}, "above_the_valence_band_eV": {"HSE06": 0.01, "screened hybrid": 0.47, "r²SCAN+rVV10": -0.32, "r²SCAN+rVV10 with spin–orbit coupling": -0.32}, "below_the_conduction_band_eV": {"HSE06": 2.44, "screened hybrid": 2.99, "r²SCAN+rVV10": 2.3, "r²SCAN+rVV10 with spin–orbit coupling": 2.27}}, {"transition": "(0/-1)", "from_the_vacuum_eV": {"HSE06": -4.01, "screened hybrid": -4.14, "r²SCAN+rVV10": -4.1, "rev-vdW-DF2": -4.08, "r²SCAN+rVV10 with spin–orbit coupling": -4.1}, "above_the_valence_band_eV": {"HSE06": 1.58, "screened hybrid": 2.0, "r²SCAN+rVV10": 1.23, "rev-vdW-DF2": 1.07, "r²SCAN+rVV10 with spin–orbit coupling": 1.23}, "below_the_conduction_band_eV": {"HSE06": 0.88, "screened hybrid": 1.46, "r²SCAN+rVV10": 0.75, "rev-vdW-DF2": 0.58, "r²SCAN+rVV10 with spin–orbit coupling": 0.72}}, {"transition": "(-1/-2)", "caution": "Some of these results are doubtful; see the notes after them.", "from_the_vacuum_eV": {"HSE06": -3.08, "screened hybrid": -3.07, "r²SCAN+rVV10": -3.07, "rev-vdW-DF2": -3.27, "r²SCAN+rVV10 with spin–orbit coupling": -3.07}, "above_the_valence_band_eV": {"HSE06": 2.51, "screened hybrid": 3.07, "r²SCAN+rVV10": 2.27, "rev-vdW-DF2": 1.89, "r²SCAN+rVV10 with spin–orbit coupling": 2.27}, "below_the_conduction_band_eV": {"HSE06": -0.06, "screened hybrid": 0.39, "r²SCAN+rVV10": -0.29, "rev-vdW-DF2": -0.23, "r²SCAN+rVV10 with spin–orbit coupling": -0.31}, "notes_on_the_results": {"caution": ["In the screened hybrid the perfect sheet's own level for trapped electrons is deeper than this one or within 0.2 eV of it, so in this step the defect holds them little better, if at all."]}}], "agreement_of_the_methods": "HSE06, r²SCAN+rVV10 and rev-vdW-DF2 agree on the sign of the formation energy from the elements, and span 0.10 eV, or 2% of the largest. HSE06, screened hybrid, r²SCAN+rVV10 and rev-vdW-DF2 agree on its charge at mid-gap. From the vacuum, the 3 functionals' (+2/+1) levels span 0.30 eV, or 12% of HSE06's gap. From the vacuum, the 3 functionals' (+1/0) levels span 0.09 eV, or 4% of HSE06's gap. From the vacuum, the 4 functionals' (0/-1) levels span 0.13 eV, or 5% of HSE06's gap. From the vacuum, the 4 functionals' (-1/-2) levels span 0.20 eV, or 8% of HSE06's gap.", "states": [{"charge": 2, "method": "HSE06", "net_spin_μB": 0, "structure": "One C lies 0.90 Å inwards and 0.75 Å sideways from a site of S, with 1 S at 1.82 Å and 3 Ge at 1.87, 2.11 and 2.14 Å. Of the host's atoms, these have drawn apart: Ge–S from 2.41 to 3.62 Å. The sheet bends by 0.2 Å across the cell.", "Bader_charges_e": ["C -1.14"], "one_electron_levels_in_the_gap_eV": {"HSE06": ["1.50: empty, 66% on Ge, 29% on S, 5% on C", "1.92: empty, 67% on Ge, 31% on S", "2.28: empty, 60% on Ge, 37% on S"], "r²SCAN+rVV10 with spin–orbit coupling": ["0.49 (×2): empty", "1.33 (×2): empty"]}, "charge_correction_eV": 2.57, "nearest_atoms": ["C -0.05 0.37 0.16", "S -1.16 1.47 -0.77", "Ge -0.02 -1.32 -0.63", "Ge 1.61 1.42 0.94", "Ge -1.57 1.01 1.51", "S 1.94 2.27 -1.28", "S 3.41 -0.23 0.92", "S 1.73 -2.58 -0.94", "S -1.77 -2.53 -1.07", "S -3.51 -0.34 1.12", "Ge 0.02 3.63 -1.31", "Ge -1.74 -3.52 1.39", "Ge 1.78 -3.56 1.46"], "next_states_found": [{"higher_by_eV": {"HSE06": 0.14}, "net_spin_μB": 0, "structure": "One Ge lies 1.31 Å inwards and 0.32 Å sideways from a site of Ge, with 1 C at 1.85 Å and 2 S at 2.15 and 2.19 Å. One C lies 0.79 Å inwards and 0.57 Å sideways from a site of S, with 3 Ge at 1.80, 1.85 and 2.05 Å. Those two sites are 2.41 Å apart. The sheet bends by 0.6 Å across the cell."}, {"higher_by_eV": {"HSE06": 0.31}, "net_spin_μB": 2, "structure": "One C lies 0.51 Å inwards and 0.60 Å sideways from a site of S, with 3 Ge at 1.80 and 1.93 (×2) Å. Around a taken site of S, Ge–Ge has closed from 3.91 to 3.26 Å (×2). The sheet bends by 0.5 Å across the cell."}]}, {"charge": 1, "method": "HSE06", "net_spin_μB": 1, "structure": "One C lies 0.45 Å inwards and 0.50 Å sideways from a site of S, with 3 Ge at 1.79, 1.93 and 2.02 Å. Around a taken site of S, Ge–Ge has closed from 3.91 to 3.18 Å. The sheet bends by 0.3 Å across the cell.", "largest_moments_μB": ["Ge 0.51", "S 0.11", "S 0.10", "C 0.06"], "Bader_charges_e": ["C -1.36"], "one_electron_levels_in_the_gap_eV": {"HSE06": ["2.08: up, empty, 58% on Ge, 29% on S, 13% on C", "1.13: down, empty, 57% on Ge, 36% on S, 7% on C", "2.14: down, empty, 58% on Ge, 30% on S, 12% on C"], "r²SCAN+rVV10 with spin–orbit coupling": ["0.53: empty", "1.38: empty", "1.48: empty"]}, "charge_correction_eV": 0.65, "nearest_atoms": ["C 0.00 0.00 0.48", "Ge -0.03 -1.50 -0.50", "Ge -1.64 1.00 0.61", "Ge 1.57 1.14 1.06", "S 1.78 1.95 -1.23", "S -1.84 2.01 -1.42", "S -3.49 -0.34 0.89", "S 3.43 -0.45 0.91", "S 1.71 -2.81 -0.93", "S -1.78 -2.81 -0.92", "Ge 1.76 -3.63 1.44", "Ge -1.82 -3.65 1.45"], "next_states_found": [{"higher_by_eV": {"HSE06": 0.07}, "net_spin_μB": 1, "structure": "One C lies 0.93 Å inwards and 0.70 Å sideways from a site of S, with 1 S at 1.82 Å and 3 Ge at 2.00, 2.07 and 2.10 Å. Of the host's atoms, these have drawn apart: Ge–S from 2.41 to 3.45 Å. The sheet bends by 0.4 Å across the cell."}, {"higher_by_eV": {"HSE06": 0.07}, "net_spin_μB": 1, "structure": "One C lies 0.91 Å inwards and 0.65 Å sideways from a site of S, with 1 S at 1.83 Å and 3 Ge at 1.96 and 2.09 (×2) Å. Of the host's atoms, these have drawn apart: Ge–S from 2.41 to 3.52 Å. The sheet bends by 0.2 Å across the cell."}]}, {"charge": 0, "method": "HSE06", "net_spin_μB": 0, "structure": "One C lies 0.42 Å inwards and 0.43 Å sideways from a site of S, with 3 Ge at 1.79 and 2.01 (×2) Å. Around a taken site of S, Ge–Ge has closed from 3.91 to 3.39 Å (×2).", "Bader_charges_e": ["C -1.35"], "one_electron_levels_in_the_gap_eV": {"HSE06": ["2.19: empty, 54% on Ge, 30% on S, 17% on C"], "r²SCAN+rVV10 with spin–orbit coupling": ["1.47 (×2): empty"]}, "nearest_atoms": ["C 0.00 0.00 0.62", "Ge 0.00 -1.36 -0.54", "Ge 1.59 1.09 1.19", "Ge -1.59 1.09 1.19", "S -1.79 1.96 -1.07", "S 1.79 1.96 -1.07", "S 1.73 -2.73 -0.97", "S -1.73 -2.73 -0.97", "S 3.50 -0.47 0.95", "S -3.50 -0.47 0.95", "Ge 1.79 -3.52 1.36", "Ge -1.79 -3.52 1.36"]}, {"charge": -1, "method": "HSE06", "net_spin_μB": 1, "structure": "One C lies 0.44 Å inwards and 0.21 Å sideways from a site of S, with 3 Ge at 1.92 and 1.99 (×2) Å. Around a taken site of S, Ge–Ge has closed from 3.54 to 3.05 Å. The sheet bends by 0.2 Å across the cell.", "largest_moments_μB": ["C 0.45", "Ge 0.19", "S 0.05", "S 0.05"], "Bader_charges_e": ["C -1.37"], "one_electron_levels_in_the_gap_eV": {"HSE06": ["0.59: up, filled, 45% on Ge, 33% on S, 22% on C", "0.05: down, filled, 53% on Ge, 36% on S, 11% on C", "0.24: down, filled, 46% on Ge, 30% on S, 24% on C", "2.00: down, empty, 42% on Ge, 32% on C, 25% on S"], "r²SCAN+rVV10 with spin–orbit coupling": ["0.01: filled", "0.05 (×2): filled", "0.27: filled", "0.58: filled", "1.51: empty"]}, "charge_correction_eV": 0.68, "nearest_atoms": ["C 0.00 0.00 0.39", "Ge 0.00 -0.92 -1.30", "Ge 1.53 1.09 1.05", "Ge -1.53 1.09 1.05", "S 1.78 2.17 -1.16", "S -1.77 2.17 -1.16", "Ge 1.76 -3.17 1.11", "Ge -1.76 -3.17 1.11", "S 1.75 -2.61 -1.20", "S -1.75 -2.61 -1.20", "S 3.52 -0.35 0.69", "S -3.52 -0.35 0.69"]}, {"charge": -2, "method": "HSE06", "net_spin_μB": 0, "structure": "One C lies 0.30 Å inwards and 0.05 Å sideways from a site of S, with 3 Ge at 1.93 Å. Around a taken site of S, Ge–Ge has closed from 3.54 to 2.87 Å and Ge–Ge has closed from 3.91 to 3.33 Å (×2). The sheet bends by 0.3 Å across the cell.", "Bader_charges_e": ["C -1.60"], "one_electron_levels_in_the_gap_eV": {"HSE06": ["0.09: filled, 56% on S, 43% on Ge", "0.24: filled, 54% on Ge, 33% on S, 13% on C", "0.34: filled, 46% on Ge, 28% on S, 25% on C", "0.93: filled, 40% on Ge, 33% on S, 27% on C"], "r²SCAN+rVV10 with spin–orbit coupling": ["0.10 (×2): filled", "0.26 (×2): filled", "0.41 (×2): filled", "0.95 (×2): filled"]}, "charge_correction_eV": 2.68, "nearest_atoms": ["C 0.00 0.00 0.49", "Ge 1.44 1.11 1.14", "Ge -1.44 1.11 1.15", "Ge 0.00 -0.56 -1.35", "Ge -1.75 -2.83 1.02", "Ge 1.75 -2.83 1.03", "S -1.77 2.39 -1.19", "S 1.77 2.40 -1.19", "S 1.79 -2.43 -1.29", "S -1.78 -2.43 -1.29", "S -3.53 -0.17 0.63", "S 3.53 -0.17 0.64"]}], "lowest_neutral_shapes_of_the_search": [{"method": "r²SCAN+rVV10, roughly, in the small cell", "above_the_lowest_eV": 0.0, "net_spin_μB": 0, "structure": "One C lies 0.40 Å inwards and 0.45 Å sideways from a site of S, with 3 Ge at 1.81 and 2.00 (×2) Å. Around a taken site of S, Ge–Ge has closed from 3.90 to 3.39 Å (×2)."}, {"method": "r²SCAN+rVV10, roughly, in the small cell", "above_the_lowest_eV": 0.33, "net_spin_μB": 0, "structure": "One Ge lies 0.83 Å inwards and 0.93 Å sideways from a site of S, with 1 C at 1.80 Å, 1 S at 2.28 Å and 1 Ge at 2.49 Å. From it, that site's other neighbours are 1 Ge at 3.00 Å. One C lies 0.99 Å inwards and 1.20 Å sideways from a site of S, with 1 S at 1.75 Å and 2 Ge at 1.80 and 2.02 Å. A site of Ge is empty, and around it S–S is 3.71 Å, against 3.53 Å in the perfect sheet. Those two sites are 2.40 Å apart."}, {"method": "r²SCAN+rVV10, roughly, in the small cell", "above_the_lowest_eV": 0.45, "net_spin_μB": 0, "structure": "One C lies 0.89 Å inwards and 0.69 Å sideways from a site of S, with 1 S at 1.89 Å and 3 Ge at 2.02, 2.05 and 2.13 Å. The sheet bends by 0.2 Å across the cell."}, {"method": "r²SCAN+rVV10, roughly, in the small cell", "above_the_lowest_eV": 1.18, "net_spin_μB": 2, "structure": "One C lies 0.82 Å inwards and 0.55 Å sideways from a site of S, with 1 S at 1.84 Å and 3 Ge at 2.00 and 2.08 (×2) Å. Of the host's atoms, these have drawn apart: Ge–S from 2.41 to 3.24 Å. The sheet bends by 0.2 Å across the cell."}], "run_times": ["r²SCAN+rVV10 single point in our DFT code (48 atoms): 17 s on 4 vCPUs (AMD EPYC).", "r²SCAN+rVV10 rough relaxations of the search, up to eight in turn, in our DFT code, 19 runs (48 atoms): 41 to 1,898 s each on 4 vCPUs (AMD EPYC, Intel Xeon).", "relaxations with a learned potential, and not DFT (48 atoms): 10 s on one shared H100.", "relaxations with the learned potential PET-MAD, and not DFT (48 atoms): 76 s on 16 vCPUs (Intel Xeon).", "r²SCAN+rVV10 single point in our DFT code, 7 runs (100 atoms): 32 to 74 s each on 16 vCPUs (AMD EPYC, Intel Xeon).", "r²SCAN+rVV10 relaxation in our DFT code, 11 runs (100 atoms): 82 to 852 s each on 16 vCPUs (AMD EPYC, Intel Xeon).", "HSE06 single point in our DFT code (100 atoms): 12 s on one H200.", "HSE06 relaxation in our DFT code, 6 runs (100 atoms): 13 to 22 s each on one H100.", "HSE06 relaxation in our DFT code, 11 runs (100 atoms): 188 to 814 s each on 16 vCPUs (AMD EPYC, Intel Xeon, Intel Xeon Platinum 8488C).", "HSE06 search for a lower electronic state in our DFT code, 6 runs (100 atoms): 26 to 41 s each on one H100.", "r²SCAN+rVV10 search for a lower electronic state in our DFT code, 6 runs (100 atoms): 136 to 702 s each on 16 vCPUs (AMD EPYC, Intel Xeon).", "screened hybrid single point in our DFT code (100 atoms): 23 s on one H200.", "screened hybrid single point with a search for a lower electronic state in our DFT code, 5 runs (100 atoms): 36 to 80 s each on one H100.", "rev-vdW-DF2 single point in our DFT code (100 atoms): 49 s on 16 vCPUs (Intel Xeon).", "rev-vdW-DF2 relaxation with a search for a lower electronic state in our DFT code, 5 runs (100 atoms): 88 to 448 s each on 16 vCPUs (AMD EPYC, Intel Xeon).", "r²SCAN+rVV10 spin–orbit single point in our DFT code (100 atoms): 9 s on one H200.", "r²SCAN+rVV10 spin–orbit single point with a search for a lower electronic state in our DFT code, 5 runs (100 atoms): 14 to 25 s each on one H100."]}